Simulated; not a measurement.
{"formula": "NaCaSiO3(OH)", "space_group": "P2_1", "property": "phonon spectrum", "method": {"name": "harmonic phonons by finite displacements in r²SCAN", "program": "The DFT code for the forces and phonopy 4.13 for the interpolation, with our own scripts for the force constants and sums", "known_error": "In our tests of r²SCAN on insulators without moments, the highest optical frequency at Γ, without any longitudinal shift, was typically 1.3% from the measured one (91 crystals) and the entropy at 298 K 1.2% (62), with nine in ten within about 6 and 4%, but one soft polar mode was 30% too low."}, "notes": ["The force constants are from frozen waves at 8 distinct wavevectors, on a superlattice that is at least 10 Å across.", "The LO–TO splitting is from Born charges and ε∞ found by perturbation theory with r²SCAN.", "The optical frequencies at Γ are without the shift of the longitudinal modes.", "The sums over the modes are given whether or not the crystal survives to each temperature, and leave out anharmonicity and thermal expansion.", "An instability between the calculated wavevectors could be missed, as could a weak one to a uniform strain.", "The Debye temperature is that of a Debye spectrum with the same mean frequency, and can lie far from the usual one, which rests on the sound waves.", "The dispersion's lines are in the reciprocal axes of the conventional cell, and run from Γ up to the wave that doubles the primitive cell. A point with * is interpolated, which is least sure for the lowest branches, and can make a real mode imaginary. At ζ = 0 the longitudinal modes have their shift for that direction.", "Wavevectors q are in the reciprocal axes of the conventional cell.", "The remaining notes are on the crystal's structure and ground state.", "The gap in r²SCAN is typically 20 to 30% too narrow, by our tests."], "values": {"has_imaginary_modes": false, "highest_frequency_cm-1": 2645, "optical_frequencies_at_gamma_cm-1": [95, 99, 120, 122, 140, 144, 162, 186, 192, 223, 236, 242, 245, 263, 263, 271, 277, 288, 295, 299, 306, 370, 378, 388, 434, 466, 475, 486, 498, 529, 535, 770, 778, 863, 878, 927, 937, 954, 957, 1067, 1089, 1355, 1379, 2478, 2547], "highest_longitudinal_frequency_at_gamma_cm-1": 2645, "frequencies_at_zone_boundary_cm-1": {"q = (1/2, 0, 0)": [59, 82, 89, 98, 105, 122, 132, 149, 154, 158, 185, 204, 213, 218, 230, 243, 249, 268, 275, 289, 294, 306, 311, 362, 367, 371, 379, 443, 480, 493, 496, 497, 513, 534, 771, 780, 858, 870, 928, 932, 961, 1047, 1068, 1092, 1356, 1381, 2493, 2607], "q = (1/2, 0, 1/2)": [71, 86, 90, 97, 116, 132, 142, 152, 163, 172, 173, 186, 207, 209, 220, 243, 258, 265, 273, 285, 288, 290, 312, 320, 364, 377, 405, 443, 465, 496, 504, 506, 511, 541, 776, 779, 865, 889, 946, 950, 962, 978, 1068, 1097, 1355, 1379, 2484, 2545], "q = (1/2, 1/2, 1/2)": [77, 77, 89, 89, 142, 142, 148, 148, 174, 174, 203, 203, 216, 216, 224, 224, 245, 245, 274, 274, 289, 289, 311, 311, 385, 385, 397, 397, 479, 479, 513, 513, 529, 529, 780, 780, 879, 879, 948, 948, 964, 964, 1082, 1082, 1367, 1367, 2516, 2516], "q = (0, 1/2, 0)": [86, 86, 94, 94, 110, 110, 128, 128, 169, 169, 197, 197, 217, 217, 237, 237, 256, 256, 267, 267, 288, 288, 329, 329, 382, 382, 399, 399, 486, 486, 515, 515, 533, 533, 787, 787, 884, 884, 943, 943, 960, 960, 1081, 1081, 1371, 1371, 2528, 2528], "q = (0, 0, 1/2)": [87, 95, 102, 107, 123, 130, 135, 157, 169, 186, 198, 208, 213, 226, 230, 250, 262, 265, 268, 282, 282, 301, 314, 316, 367, 385, 415, 420, 471, 477, 484, 506, 525, 538, 772, 780, 865, 876, 929, 930, 971, 1015, 1068, 1093, 1356, 1382, 2498, 2607], "q = (1/2, 1/2, 0)": [87, 87, 109, 109, 142, 142, 148, 148, 175, 175, 201, 201, 212, 212, 226, 226, 241, 241, 268, 268, 296, 296, 337, 337, 372, 372, 413, 413, 474, 474, 506, 506, 525, 525, 776, 776, 865, 865, 927, 927, 999, 999, 1082, 1082, 1371, 1371, 2546, 2546], "q = (0, 1/2, 1/2)": [91, 91, 118, 118, 146, 146, 167, 167, 178, 178, 202, 202, 217, 217, 233, 233, 249, 249, 276, 276, 287, 287, 311, 311, 380, 380, 415, 415, 485, 485, 496, 496, 524, 524, 779, 779, 870, 870, 931, 931, 992, 992, 1080, 1080, 1369, 1369, 2550, 2550]}, "dispersion_cm-1": {"(ζ, 0, 0)": {"ζ = 0": [0, 0, 0, 98, 99, 120, 122, 144, 159, 162, 186, 192, 223, 236, 242, 247, 263, 271, 277, 286, 288, 299, 303, 334, 370, 378, 388, 459, 466, 478, 499, 502, 529, 536, 770, 780, 863, 880, 927, 939, 954, 1046, 1067, 1092, 1355, 1380, 2478, 2627], "ζ = 1/4*": [59, 69, 92, 97, 101, 117, 129, 132, 161, 171, 176, 190, 214, 225, 233, 250, 256, 269, 276, 284, 287, 309, 312, 329, 370, 381, 392, 447, 472, 485, 496, 506, 516, 536, 770, 780, 860, 875, 926, 936, 958, 1047, 1068, 1092, 1356, 1381, 2486, 2617], "ζ = 1/2": [59, 82, 89, 98, 105, 122, 132, 149, 154, 158, 185, 204, 213, 218, 230, 243, 249, 268, 275, 289, 294, 306, 311, 362, 367, 371, 379, 443, 480, 493, 496, 497, 513, 534, 771, 780, 858, 870, 928, 932, 961, 1047, 1068, 1092, 1356, 1381, 2493, 2607]}, "(0, ζ, 0)": {"ζ = 0": [0, 0, 0, 95, 99, 120, 123, 139, 146, 163, 186, 195, 226, 238, 242, 245, 263, 264, 271, 278, 295, 299, 306, 336, 371, 379, 388, 434, 475, 486, 498, 529, 533, 535, 778, 795, 878, 889, 937, 948, 957, 964, 1073, 1089, 1363, 1379, 2511, 2547], "ζ = 1/4*": [48, 54, 83, 96, 99, 118, 123, 133, 166, 167, 170, 201, 226, 234, 236, 250, 256, 263, 263, 276, 281, 296, 320, 333, 376, 383, 386, 421, 478, 495, 498, 526, 533, 534, 781, 793, 880, 888, 939, 947, 958, 963, 1075, 1086, 1365, 1377, 2516, 2541], "ζ = 1/2": [86, 86, 94, 94, 110, 110, 128, 128, 169, 169, 197, 197, 217, 217, 237, 237, 256, 256, 267, 267, 288, 288, 329, 329, 382, 382, 399, 399, 486, 486, 515, 515, 533, 533, 787, 787, 884, 884, 943, 943, 960, 960, 1081, 1081, 1371, 1371, 2528, 2528]}, "(0, 0, ζ)": {"ζ = 0": [0, 0, 0, 99, 119, 120, 122, 144, 148, 162, 186, 192, 223, 236, 242, 259, 263, 270, 277, 287, 288, 299, 306, 346, 370, 378, 397, 440, 466, 481, 490, 499, 529, 535, 770, 782, 863, 883, 927, 951, 954, 1014, 1067, 1093, 1355, 1382, 2478, 2614], "ζ = 1/4*": [69, 72, 98, 105, 111, 130, 133, 147, 156, 167, 189, 193, 209, 225, 240, 257, 265, 271, 274, 278, 290, 305, 311, 329, 369, 389, 395, 432, 468, 481, 484, 505, 530, 534, 771, 781, 865, 879, 927, 939, 964, 1015, 1067, 1093, 1355, 1382, 2488, 2610], "ζ = 1/2": [87, 95, 102, 107, 123, 130, 135, 157, 169, 186, 198, 208, 213, 226, 230, 250, 262, 265, 268, 282, 282, 301, 314, 316, 367, 385, 415, 420, 471, 477, 484, 506, 525, 538, 772, 780, 865, 876, 929, 930, 971, 1015, 1068, 1093, 1356, 1382, 2498, 2607]}}, "density_of_states": {"bin_width_cm-1": 200, "percent_of_modes": [24, 31, 15, 4, 11, 5, 4, 0, 0, 0, 0, 0, 4, 0]}, "mean_frequency_cm-1": 553, "mean_frequency_by_element_cm-1": {"Na": 182, "Ca": 228, "H": 1584, "Si": 580, "O": 462}, "debye_temperature_of_the_mean_frequency_K": 1060, "widest_gap_cm-1": 1092, "branch_groups": [{"branches": 28, "range_cm-1": [0, 459], "kinetic_energy_percent": {"O": 49, "Na": 21, "Ca": 21}}, {"branches": 6, "range_cm-1": [465, 542], "kinetic_energy_percent": {"O": 76, "Si": 20}}, {"branches": 2, "range_cm-1": [769, 795], "kinetic_energy_percent": {"O": 72, "Si": 26}}, {"branches": 2, "range_cm-1": [858, 895], "kinetic_energy_percent": {"O": 82, "Si": 18}}, {"branches": 4, "range_cm-1": [924, 1048], "kinetic_energy_percent": {"O": 55, "Si": 43}}, {"branches": 2, "range_cm-1": [1067, 1099], "kinetic_energy_percent": {"H": 94}}, {"branches": 2, "range_cm-1": [1355, 1386], "kinetic_energy_percent": {"H": 95}}, {"branches": 2, "range_cm-1": [2478, 2645], "kinetic_energy_percent": {"H": 92}}], "zero_point_energy_meV_per_atom": 102.8, "vibrational_free_energy_meV_per_atom": {"50 K": 103, "100 K": 101, "200 K": 93, "298 K": 79, "600 K": 4, "1000 K": -145}, "vibrational_entropy_J_per_K_mol_atoms": {"50 K": 1.0, "100 K": 4.1, "200 K": 11.0, "298 K": 16.9, "600 K": 30.0, "1000 K": 41.3}, "isochoric_heat_capacity_J_per_K_mol_atoms": {"50 K": 2.4, "100 K": 7.0, "200 K": 13.0, "298 K": 16.2, "600 K": 20.9, "1000 K": 23.0}, "isochoric_specific_heat_at_298_K_J_per_g_K": 0.832, "mean_on_site_force_constant_N_per_m": {"Na": 56, "Ca": 144, "H": 176, "Si": 739, "O": 298}, "rms_displacement_along_one_axis_at_298_K_Å": {"Na": 0.14, "Ca": 0.082, "H": 0.138, "Si": 0.072, "O": 0.098}, "rms_displacement_along_one_axis_at_0_K_Å": {"Na": 0.072, "Ca": 0.047, "H": 0.118, "Si": 0.043, "O": 0.06}, "rms_displacement_by_axis_at_298_K_Å": {"Na": {"a": 0.111, "b": 0.108, "c": 0.167}, "Ca": {"a": 0.085, "b": 0.076, "c": 0.083}, "H": {"a": 0.141, "b": 0.14, "c": 0.138}, "Si": {"a": 0.072, "b": 0.075, "c": 0.072}, "O": {"a": 0.101, "b": 0.094, "c": 0.101}}}, "structure": {"cell": {"a": 5.4, "b": 7.033, "c": 5.453, "beta": 116.46}, "sites": [["Na", "2a", 0.1376, 0, 0.2572], ["Ca", "2a", 0.504, 0.2516, -0.007], ["H", "2a", 0.4603, 0.268, 0.4639], ["Si", "2a", 0.1566, 0.5116, 0.3737], ["O", "2a", 0.1755, 0.0024, 0.802], ["O", "2a", 0.2651, 0.5047, 0.7032], ["O", "2a", 0.2885, 0.6928, 0.2884], ["O", "2a", 0.2888, 0.315, 0.2948]], "relaxed_in": "r²SCAN", "starting_structure": "a measured one from the Crystallography Open Database"}, "ground_state": {"method": "r²SCAN", "program": "dft", "energy_above_hull_meV_per_atom": 0, "magnetic_order": "none"}, "notes_on_the_results": {"notes": ["The zone's boundary is listed only where a wave doubles the cell. The softest mode there has 46% of its kinetic energy on O, 32% on Na and 17% on Ca."]}, "run_times": {"this_property": ["r²SCAN single point, 49 runs (16 atoms, 64 k-points): 13 to 19 s each on 4 vCPUs (AMD EPYC), summing to 13 min.", "r²SCAN single point, 168 runs (32 atoms, 32 k-points): 5 to 15 s each on 16 vCPUs (AMD EPYC), summing to 28 min.", "r²SCAN DFPT permittivity and Born charges with their ground state (16 atoms, 48 k-points, further k-points of its own for the field's response): 13 s on 16 vCPUs (AMD EPYC).", "phonopy, phonon spectrum and thermal properties from given force constants (16 atoms): 13 s on 4 vCPUs (Intel Xeon).", "phonopy, phonon density of states from given force constants (16 atoms): 5 s on 4 vCPUs (Intel Xeon).", "phonopy, phonon dispersion from given force constants (16 atoms): 2 s on 4 vCPUs (Intel Xeon).", "Together these used 8.3 vCPU-hours."]}}